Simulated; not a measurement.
{"material": "amorphous Al₀.₈Lu₀.₂O₁.₅ on GaN", "family": "amorphous insulators on GaN and silicon carbide", "design": {"channel": "GaN", "host": "Al", "guest": "Lu", "share": 0.2, "nitrogen": 0}, "what": "band alignment of amorphous Al₀.₈Lu₀.₂O₁.₅ on GaN(0001)", "method": "The line-up is the mean of 10 stacks in r²SCAN, and the insulator's edges are the median of 6 vibrating cells in dielectric-dependent PBE0. All were quenched with the learned potential PET-MAD. The channel's edges are HSE06's, with spin–orbit coupling. The code is our DFT code, but for the channel's lattice and spin–orbit shift and the permittivity, which are VASP's. The interfaces are abrupt, with no interlayer. A stack has a gap if r²SCAN gives it over 0.3 eV at its one k-point. The others are averaged in, and the barriers are unsound if they are the majority. VASP is version 6.6.1, in our patched build r9 for the channel, and our patched build r10 for the permittivity. Stacks and cells of the glass are tested by their structures, with limits of our own, and those that fail are left out of the means. A stack fails if no chain of bonds leads through its insulator, if it holds a molecule of N₂, or if it partly crystallised. A cell of the glass fails for either of the last two reasons, and also counts as partly crystallised if neighbouring cations' bond-order vectors q₆ overlap by over 0.5 on average. One with a bond between two anions is also run in r²SCAN on 2×2×2 k-points, and fails unless it has a gap of at least 0.5 eV there. Any that fail several tests are counted under only one. The method's own check against measurements was made without these tests. PET-MAD gives forces in two ways, as the gradient of its energy and by a quicker direct prediction, which needn't agree with it. The glass alone was quenched with the gradient. The stacks, and the glasses in the method's own check against measurements, were quenched with the direct forces. On average, the middles of the stacks' films are 94% as dense as the glass. The optical permittivity is from r²SCAN in VASP.", "check_against_measurements": {"summary": "Barriers for holes were compared with 18 photoemission values from three groups, mostly of simple oxides on GaN. A change of insulator within one group's values was 0.63 eV off, against 1.03 eV for predicting no change, but among the metal oxides alone it was hardly better than predicting no change. Barriers for electrons failed the same check (1.6 eV off, no better than no change), and oxynitrides, the interface's own dipole and the other properties are unchecked.", "properties": {"barrier for holes": {"bar": "missed, with an error in a change of 0.63 eV, where 0.5 was allowed and predicting no change gives 1.03", "least_change_taken_as_resolved": "0.65 eV"}}, "failed": {"barrier for electrons": "an error in a change of 1.63 eV, against a bar of 0.50 and 1.60 for predicting no change"}}, "known_limit": "Against 12 measured cases on GaN and SiC, ten of this method's conduction edges were within about 0.8 eV, as often high as low. MgO's was about 3 eV too low, and that of an oxide of Al and Ti 1.5 eV too high. So a change in the barrier for electrons between insulators was no better than predicting none.", "caveats": ["By our own rule, a cell is partly crystallised if its cations' strongest Bragg peak is over half a perfect crystal's. Glassy ones have 0.15 to 0.4 of it, and some lie between.", "The hybrid's gaps of these glasses can miss those of real films by about 2 eV either way. Silica's is 9.9 eV against a measured 8.9 (Afanas'ev and Stesmans, 2000), and MgO's barriers on GaN are 2.3 eV for holes and 0.1 for electrons, against a measured 1.2 and 2.8 (Supardan and colleagues, 2019)."], "against_photoemission": "This very pair wasn't compared. In the check's Al₂O₃ on GaN, the insulator's conduction edge over the channel's valence edge is 0.13 eV above the median of 3 series of measurements (whose values span 0.8 eV), and the barrier for holes is within 0.1 eV of the median of 2 series of measurements (whose values span 0.8 eV). This design may miss by another amount.", "percent_of_stacks_with_a_gap": 100.0, "channel_gap_ev": 3.154, "values": {"electron_barrier_ev": 2.357, "hole_barrier_ev": 1.304, "insulator_gap_ev": 6.814, "density_g_cm3": 4.456, "optical_permittivity": 2.887}, "standard_errors_of_sampling": {"electron_barrier_ev": 0.128, "hole_barrier_ev": 0.112, "insulator_gap_ev": 0.079, "density_g_cm3": 0.069, "optical_permittivity": 0.031}, "tests_of_the_structures": {"stacks": {"calculated": 10, "passed": 10}, "cells_of_the_glass": {"calculated": 6, "passed": 6}}, "definitions": "The barrier for holes is the channel's valence edge less the insulator's, and that for electrons is the insulator's conduction edge less the channel's. By our own rule, the glass's valence edge passes over one filled level for every 20 anions, which in oxides usually puts it 0.2 to 0.7 eV under the highest, and with nitrogen can put it further. Its conduction edge passes over up to as many empty levels that are spread over fewer than ten atoms.", "run_times": ["r²SCAN and HSE06 on the channel's crystal in our DFT code (4 atoms): 11 s on 16 vCPUs (Intel Xeon).", "melt and quench of the insulator on the channel with PET-MAD, 10 runs (302 atoms): 816 to 1,777 s each on 16 vCPUs (AMD EPYC, Intel Xeon).", "r²SCAN relaxation of the stack in our DFT code, 10 runs (392 atoms): 327 to 624 s each on 16 vCPUs (AMD EPYC, Intel Xeon).", "melt, quench and vibrations of the glass with PET-MAD, on its energy's gradient, 6 runs (115 atoms): 3,887 to 4,027 s each on 4 vCPUs (AMD EPYC).", "r²SCAN relaxation of the glass in our DFT code, 6 runs (115 atoms): 118 to 233 s each on 16 vCPUs (AMD EPYC, Intel Xeon).", "levels of the glass in our DFT code, once with HSE06 and twice with dielectric-dependent PBE0, 6 runs (115 atoms): 235 to 729 s each on 16 vCPUs (AMD EPYC, Intel Xeon)."]}